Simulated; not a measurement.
{"formula": "Ti2V2Ni", "space_group": "I4/mmm", "property": "altermagnetism and spin splitting", "method": {"name": "r²SCAN", "program": "dft", "known_error": "Its classing of a given order agreed with a second analysis for all 137 antiferromagnets in our tests, so it is as sure as the calculated order and structure."}, "notes": ["In the calculated order, spins are opposed in half of the V–V pairs at 2.56 Å and in all at 3.05 Å. The real crystal's pattern can be another."], "caution": "The crystal's structure or ground state is in some doubt; see the notes after the results.", "structure": {"cell": {"a": 3.049, "c": 15.095}, "sites": [["Ti", "4e", 0, 0, 0.4016], ["V", "4e", 0, 0, 0.2044], ["Ni", "2a", 0, 0, 0]], "relaxed_in": "r²SCAN", "starting_structure": "a calculated one from the Alexandria database"}, "values": {"is_altermagnet": false, "largest_spin_moment_within_a_sphere_μB": 0.75}, "ground_state": {"method": "r²SCAN", "program": "dft", "energy_above_hull_meV_per_atom": 0, "magnetic_order": "antiferromagnetic", "kind_of_order_is_decided_in_this_method": false}, "notes_on_the_results": {"notes": ["It isn't an altermagnet, since a translation takes one spin's atoms to the other's, which makes the two spins' bands the same at every k-point. None of the orders that were searched is one.", "The remaining notes are on the crystal's structure and ground state.", "The magnetic order is undecided, since the lowest states are too close to rank with confidence. DFT often gives a metal weak moments that the real one lacks, so this one's may not be real.", "In its magnetic order, a distortion strains the crystal by up to 1.0%, which is averaged out in the structure that is given."]}}